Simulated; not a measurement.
{"molecule": "(SiH3)2O", "what": "How disiloxane ionises, takes up an electron and breaks into ions, in the gas", "formula": "H6OSi2", "ligands": {"OSiH3": "siloxo"}, "about": "Each species is calculated as one molecule in vacuum, in its lowest form found. Molecules are chosen to fill series, and some have never been made.", "series": ["The ions of siloxanes, in the gas", "The ions of Si(OSiH3)X3, in the gas", "The ions of SiH3X, in the gas", "The ions of SiHₙ(OSiH3), in the gas", "Ions by the loss of H from siloxanes, in the gas", "Ions by the loss of X from Si(OSiH3)X3, in the gas", "Ions by the loss of H from SiH3X, in the gas", "Ions by the loss of H from SiHₙ(OSiH3), in the gas", "Ions by the loss of OSiH3 from Si(OSiH3)X3, in the gas", "Ions by the loss of X from SiH3X, in the gas", "Ions by the loss of OSiH3 from SiHₙ(OSiH3), in the gas"], "method": {"program": "PySCF 2.15.1, with density fitting. Our own code converges most of its orbitals, by direct minimisation, moves the atoms, and does some of its sums in a faster order.", "structures": "Relaxed in ωB97X-D3(BJ) and def2-TZVP (def2-SVP on C and H past 12 atoms), with core potentials beyond Kr, and with diffuse s and p functions for an anion. Differences of its forces gave the harmonic vibrations. Hirshfeld's charges and spins rest on spherical, spin-restricted Hartree–Fock atoms in their ground configurations, with fractional fillings.", "search": "A neutral's shapes, conformers and spins were searched with the learned potential OrbMol-v2, and then with DFT. Each ion was relaxed in its likely spins, first in def2-SVP, from the neutral's structure, from forms that the potential proposed and, with up to 8 atoms, from stretched and bent ones. It's the lowest form that any start reached, even if its bonds changed. Other isomers weren't searched for, and may lie lower.", "energies": "Differences of single points on those structures, with all electrons and scalar relativity (X2C), in x2c-TZVPPall with diffuse s, p and d functions (on H, x2c-TZVPall with a diffuse s). Each electronic state is the lowest found in ωB97X-D3(BJ), and the other methods start from it. Open shells are unrestricted, and so is a singlet where that was found to lower it. The main method is ωB97M-V, whose VV10 term is added after convergence, and B2GP-PLYP is a double hybrid. Each species has the spin that is lowest in ωB97M-V, unless all three other functionals put another lower. PBE0, and r²SCAN more so, tend to spread a hole or an extra electron too widely, which makes such ions too stable. An anion counts only if it holds its electron, in ωB97M-V and at its own structure, since the energy of one that doesn't depends on the basis.", "CCSD(T)": "On BHandHLYP's determinant of the same state, in x2c-QZVPPall with diffuse s to f functions (on H, x2c-TZVPPall with diffuse s and p). The empty orbitals are cut to the natural ones with fillings over about 10⁻⁴, and MP2 adds the rest. The valence is correlated, with the outer core of groups 1 to 12 and the filled d shell of groups 13 and 14. It isn't extrapolated to a complete basis.", "shared_terms": "Every method's value includes the same spin–orbit shift, from two-component X2C with Boettger's screening, in a split-valence basis, with 30% exact and 70% non-collinear Slater exchange, whose spin part is scaled where a transition metal's spin would otherwise change. In tests that scaling itself lowered a state by up to 0.14 eV (2% of an ionisation energy), and which states had it isn't recorded. The shift can also miss much of a degenerate level's lowering, which matters most in small radicals of heavy metals. Adiabatic values and thresholds are for 0 K, with the same unscaled zero-point energies. Vertical ones have none. An affinity is positive where the anion lies below the neutral.", "neutrals_whose_search_was_refined_in_PBE0-D3(BJ)_in_dft": ["(SiH3)2O", "SiH2(OSiH3)", "SiH3", "SiH3O"]}, "checks_against_measurements": ["On 58 measured vertical ionisation energies of main-group molecules (all closed-shell, and mostly halides, hydrides and organics), ωB97M-V is off by a mean of 0.14 eV (1.3%), which passes the limit of 3% that was set beforehand, as do its trends. It had no case like this one, so this counts as unchecked.", "On 34 measured adiabatic ionisation energies of main-group molecules (mostly small hydrides, halides and alkyls, and none of Ga, In, Sn or Zn), ωB97M-V is off by a mean of 0.16 eV (1.6%), which passes the limit of 3% that was set beforehand, as do its trends. It had no case like this one, so this counts as unchecked.", "On 16 measured thresholds of dissociative ionisation (of halomethanes, three hydrides and three carbonyls), ωB97M-V is off by a mean of 0.25 eV (2.1%), which passes the limit of 3% that was set beforehand, as do its trends. It had no case like this one, so this counts as unchecked.", "Vertical affinities and the other thresholds have no check of their own."], "check_of_the_search": "120 of these molecules, of up to 25 atoms, were drawn at random and calculated again from other starts, with twice the search. Of 63 main-group ones, 59 kept their ionisation energies and adiabatic affinity within 0.05 eV (about 0.5% of an ionisation energy), and in 1 a value changed by over 0.2 eV or only one search found the ion. Of 57 with a transition metal, 54 kept their ionisation energies and adiabatic affinity within 0.05 eV (about 0.5% of an ionisation energy), and in none a value changed by over 0.2 eV or only one search found the ion.", "check_in_a_second_code": "Psi4 1.11 repeated ωB97M-V's single points for 56 small molecules drawn at random, from its own first guess and with no search for the electronic state. Of 99 adiabatic ionisation energies and affinities, 88 agree within 0.02 eV (about 0.2% of an ionisation energy, or 1% of an affinity), and 9 differ by over 0.1 eV. In 8 of those Psi4's total energies are the higher, as they would be if it stopped in a higher state. The median difference is 0.3 meV. ", "ionisation": {"vertical_ionisation_energy": {"eV": {"ωB97M-V": 11.13, "PBE0-D3(BJ)": 10.77, "r²SCAN-D4": 10.54, "B2GP-PLYP-D3(BJ)": 11.27, "CCSD(T)": 11.4}, "agreement": "They agree on its sign, and span 0.86 eV (8% of ωB97M-V's).", "of_which_eV": {"spin–orbit": 0.0}}, "adiabatic_ionisation_energy": {"eV": {"ωB97M-V": 10.62, "PBE0-D3(BJ)": 10.38, "r²SCAN-D4": 10.23, "B2GP-PLYP-D3(BJ)": 10.71, "CCSD(T)": 10.82}, "agreement": "They agree on its sign, and span 0.59 eV (6% of ωB97M-V's).", "of_which_eV": {"zero-point": -0.12, "spin–orbit": 0.0}}, "the_ion's_relaxation_from_the_neutral's_structure_in_ωB97M-V_eV": -0.39, "the_orbital_that_is_emptied_in_ωB97M-V": {"percent_on": {"H 1s": 46, "O 2p": 42, "Si 3p": 9}, "rms_radius_Å": 2.0, "without_that_electron_it_is_a": "doublet"}}, "attachment": {"notes": ["At the neutral's structure, (SiH3)2O⁻ isn't bound in these calculations, so no vertical affinity is given.", "No form of (SiH3)2O⁻ was found that holds its electron and lies less than 1 eV above (SiH3)2O, in ωB97X-D3(BJ) and without zero-point energy."]}, "breaking": {"a_threshold_is": "The least energy that an electron has to bring, for two parts at rest in their lowest forms. An ion can appear later than that, since no barrier or rate of breaking is calculated, and attachment happens only at the molecule's resonances, which aren't calculated either. A negative threshold means that the step gives out energy. To break a bond into neutrals or an ion pair, an electron usually has to excite the molecule first, which can take several eV more than the energy given. Only the breaks that are listed were calculated, and another, such as one within a ligand or the loss of H2 or HX, may need less.", "breaks": [{"parts": [{"species": "SiH2(OSiH3)", "name": "dihydrido(siloxo)silicon", "spins": {"SiH2(OSiH3)": "doublet", "SiH2(OSiH3)⁺": "singlet", "SiH2(OSiH3)⁻": "singlet"}, "in_ωB97M-V_eV": {"adiabatic ionisation energy": 6.95, "adiabatic electron affinity": 1.57}}, {"species": "H", "name": "hydrogen atom", "spins": {"H": "doublet", "H⁺": "singlet", "H⁻": "singlet"}, "in_ωB97M-V_eV": {"adiabatic ionisation energy": 13.45, "adiabatic electron affinity": 0.76}}], "thresholds": [{"bond dissociation energy at 0 K": "(SiH3)2O → SiH2(OSiH3) + H", "eV": {"ωB97M-V": 3.97, "PBE0-D3(BJ)": 3.74, "r²SCAN-D4": 3.75, "B2GP-PLYP-D3(BJ)": 3.86, "CCSD(T)": 3.96}, "agreement": "They agree on its sign, and span 0.23 eV (6% of ωB97M-V's).", "of_which_eV": {"zero-point": -0.27, "spin–orbit": 0.0}}, {"dissociative ionisation": "e⁻ + (SiH3)2O → SiH2(OSiH3)⁺ + H + 2 e⁻", "eV": {"ωB97M-V": 10.91, "PBE0-D3(BJ)": 10.91, "r²SCAN-D4": 11.01, "B2GP-PLYP-D3(BJ)": 10.86, "CCSD(T)": 11.0}, "agreement": "They agree on its sign, and span 0.15 eV (1% of ωB97M-V's).", "of_which_eV": {"zero-point": -0.24, "spin–orbit": 0.0}, "dissociation_energy_of_(SiH3)2O⁺_into_these_in_ωB97M-V_eV": 0.3}, {"dissociative ionisation": "e⁻ + (SiH3)2O → SiH2(OSiH3) + H⁺ + 2 e⁻", "eV": {"ωB97M-V": 17.42, "PBE0-D3(BJ)": 17.37, "r²SCAN-D4": 17.35, "B2GP-PLYP-D3(BJ)": 17.44, "CCSD(T)": 17.56}, "agreement": "They agree on its sign, and span 0.21 eV (1% of ωB97M-V's).", "of_which_eV": {"zero-point": -0.27, "spin–orbit": 0.0}, "dissociation_energy_of_(SiH3)2O⁺_into_these_in_ωB97M-V_eV": 6.8}, {"dissociative attachment": "e⁻ + (SiH3)2O → SiH2(OSiH3)⁻ + H", "eV": {"ωB97M-V": 2.4, "PBE0-D3(BJ)": 2.34, "r²SCAN-D4": 2.4, "B2GP-PLYP-D3(BJ)": 2.52, "CCSD(T)": 2.48}, "agreement": "They agree on its sign, and span 0.18 eV (8% of ωB97M-V's).", "of_which_eV": {"zero-point": -0.32, "spin–orbit": 0.0}}, {"dissociative attachment": "e⁻ + (SiH3)2O → SiH2(OSiH3) + H⁻", "eV": {"ωB97M-V": 3.21, "PBE0-D3(BJ)": 3.15, "r²SCAN-D4": 3.07, "B2GP-PLYP-D3(BJ)": 3.35, "CCSD(T)": 3.24}, "agreement": "They agree on its sign, and span 0.28 eV (9% of ωB97M-V's).", "of_which_eV": {"zero-point": -0.27, "spin–orbit": 0.0}}, {"ion pair": "e⁻ + (SiH3)2O → SiH2(OSiH3)⁺ + H⁻ + e⁻", "eV": {"ωB97M-V": 10.15, "PBE0-D3(BJ)": 10.33, "r²SCAN-D4": 10.33, "B2GP-PLYP-D3(BJ)": 10.35, "CCSD(T)": 10.28}, "agreement": "They agree on its sign, and span 0.20 eV (2% of ωB97M-V's).", "of_which_eV": {"zero-point": -0.24, "spin–orbit": 0.0}}]}, {"parts": [{"species": "SiH3", "name": "silyl radical", "spins": {"SiH3": "doublet", "SiH3⁺": "singlet", "SiH3⁻": "singlet"}, "in_ωB97M-V_eV": {"adiabatic ionisation energy": 7.97, "adiabatic electron affinity": 1.45}}, {"species": "SiH3O", "name": "siloxy radical", "spins": {"SiH3O": "doublet", "SiH3O⁺": "singlet", "SiH3O⁻": "singlet"}, "in_ωB97M-V_eV": {"adiabatic ionisation energy, to SiH3O⁺ (rearranged)": 6.13, "adiabatic electron affinity": 3.17}, "notes": ["SiH3O⁺ has 1 stretched or broken Si–H bond (2.31 Å) and 1 new O–H contact at a bonding distance (0.97 Å).", "In the search's def2-SVP, the lowest form with the neutral's bonds is a triplet 5.1 eV higher, which may not be a minimum."]}], "thresholds": [{"bond dissociation energy at 0 K": "(SiH3)2O → SiH3 + SiH3O", "eV": {"ωB97M-V": 5.48, "PBE0-D3(BJ)": 5.21, "r²SCAN-D4": 5.14, "B2GP-PLYP-D3(BJ)": 5.53, "CCSD(T)": 5.54}, "agreement": "They agree on its sign, and span 0.40 eV (7% of ωB97M-V's).", "of_which_eV": {"zero-point": -0.21, "spin–orbit": 0.0}}, {"dissociative ionisation": "e⁻ + (SiH3)2O → SiH3⁺ + SiH3O + 2 e⁻", "eV": {"ωB97M-V": 13.45, "PBE0-D3(BJ)": 13.43, "r²SCAN-D4": 13.48, "B2GP-PLYP-D3(BJ)": 13.54, "CCSD(T)": 13.63}, "agreement": "They agree on its sign, and span 0.20 eV (1% of ωB97M-V's).", "of_which_eV": {"zero-point": -0.18, "spin–orbit": 0.0}, "dissociation_energy_of_(SiH3)2O⁺_into_these_in_ωB97M-V_eV": 2.83}, {"dissociative ionisation": "e⁻ + (SiH3)2O → SiH3 + SiH3O⁺ (rearranged) + 2 e⁻", "eV": {"ωB97M-V": 11.61, "PBE0-D3(BJ)": 11.49, "r²SCAN-D4": 11.54, "B2GP-PLYP-D3(BJ)": 11.63, "CCSD(T)": 11.68}, "agreement": "They agree on its sign, and span 0.19 eV (2% of ωB97M-V's).", "of_which_eV": {"zero-point": -0.1, "spin–orbit": 0.0}, "dissociation_energy_of_(SiH3)2O⁺_into_these_in_ωB97M-V_eV": 0.99}, {"dissociative attachment": "e⁻ + (SiH3)2O → SiH3⁻ + SiH3O", "eV": {"ωB97M-V": 4.03, "PBE0-D3(BJ)": 3.89, "r²SCAN-D4": 3.87, "B2GP-PLYP-D3(BJ)": 4.28, "CCSD(T)": 4.16}, "agreement": "They agree on its sign, and span 0.41 eV (10% of ωB97M-V's).", "of_which_eV": {"zero-point": -0.26, "spin–orbit": 0.0}}, {"dissociative attachment": "e⁻ + (SiH3)2O → SiH3 + SiH3O⁻", "eV": {"ωB97M-V": 2.31, "PBE0-D3(BJ)": 2.15, "r²SCAN-D4": 2.06, "B2GP-PLYP-D3(BJ)": 2.32, "CCSD(T)": 2.27}, "agreement": "They agree on its sign, and span 0.26 eV (11% of ωB97M-V's).", "of_which_eV": {"zero-point": -0.21, "spin–orbit": 0.0}}, {"ion pair": "e⁻ + (SiH3)2O → SiH3⁻ + SiH3O⁺ (rearranged) + e⁻", "eV": {"ωB97M-V": 10.16, "PBE0-D3(BJ)": 10.18, "r²SCAN-D4": 10.27, "B2GP-PLYP-D3(BJ)": 10.39, "CCSD(T)": 10.31}, "agreement": "They agree on its sign, and span 0.23 eV (2% of ωB97M-V's).", "of_which_eV": {"zero-point": -0.15, "spin–orbit": 0.0}}]}], "notes": ["In ωB97M-V the lowest dissociative ionisation here is e⁻ + (SiH3)2O → SiH2(OSiH3)⁺ + H + 2 e⁻, at 10.91 eV. It's the lowest in the other methods too.", "In ωB97M-V the lowest dissociative attachment here is e⁻ + (SiH3)2O → SiH3 + SiH3O⁻, at 2.31 eV. It's the lowest in the other methods too."]}, "structures": [{"species": "(SiH3)2O", "spin": "singlet", "in_ωB97X-D3(BJ)": {"parts": [{"part": "Si", "count": 1, "Hirshfeld_charge_e": 0.4}, {"part": "H", "count": 3, "distances_Å": {"Si–H": 1.483}, "Hirshfeld_charge_e": -0.08}, {"part": "OSiH3", "count": 1, "distances_Å": {"Si–O": 1.638}, "Hirshfeld_charge_e": -0.18}], "angles_degrees": {"H–Si–H": [109, 110], "H–Si–O": [108, 110]}, "zero_point_energy_eV": 1.507, "atoms_Å": "Si 0.000 0.000 0.000; H 0.802 -1.029 -0.706; H 0.835 0.620 1.059; H -0.438 1.035 -0.962; Si -1.791 -1.654 1.903; O -1.332 -0.683 0.666; H -1.393 -3.055 1.626; H -3.262 -1.572 2.039; H -1.145 -1.208 3.163"}}, {"species": "(SiH3)2O⁺", "spin": "doublet", "⟨S²⟩_in_ωB97M-V": 0.76, "starts_relaxed": {"by the learned potential": 20, "by DFT": 3}, "in_ωB97X-D3(BJ)": {"parts": [{"part": "Si", "count": 1, "Hirshfeld_charge_e": 0.59, "Hirshfeld_spin": 0.12}, {"part": "H", "count": 2, "distances_Å": {"Si–H": 1.471}, "Hirshfeld_charge_e": 0.0, "Hirshfeld_spin": 0.02}, {"part": "H", "count": 1, "distances_Å": {"Si–H": 1.559}, "Hirshfeld_charge_e": 0.09, "Hirshfeld_spin": 0.25}, {"part": "OSiH3", "count": 1, "distances_Å": {"Si–O": 1.647}, "Hirshfeld_charge_e": 0.32, "Hirshfeld_spin": 0.59}], "angles_degrees": {"H–Si–H": [110, 121], "H–Si–O": [85, 112, 114]}, "zero_point_energy_eV": 1.39, "atoms_Å": "Si 0.000 0.000 0.000; H 1.002 -1.025 -0.329; H 0.451 0.808 1.255; H -0.508 0.912 -1.032; Si -1.739 -1.663 2.193; O -1.211 -0.550 0.972; H -0.549 -2.418 2.616; H -2.698 -2.439 1.376; H -2.356 -0.816 3.223"}}], "run_times": ["ωB97X-D3(BJ) relaxations of a neutral species, with its vibrations, and its single points in four functionals and with spin–orbit coupling, and its ions at that structure, its Hartree–Fock orbitals and its dipole in small fields, in PySCF, 5 runs (1 to 9 atoms): 6 to 327 s each on 4 vCPUs (AMD EPYC, Intel Xeon).", "CCSD(T) in a quadruple-zeta basis, in PySCF, 14 runs (1 to 9 atoms): 4 to 200 s each on 4 vCPUs (AMD EPYC, Intel Xeon).", "search over the ions' shapes, conformers and spins, with the learned potential OrbMol-v2, 4 runs (4 to 9 atoms): 14 to 33 s each on 4 vCPUs (AMD EPYC).", "ωB97X-D3(BJ) relaxations of a cation, with its vibrations, and its single points in four functionals and with spin–orbit coupling, in PySCF, 5 runs (1 to 9 atoms): 4 to 350 s each on 4 vCPUs (AMD EPYC).", "ωB97X-D3(BJ) relaxations of an anion, in PySCF (9 atoms): 71 s on 4 vCPUs (AMD EPYC).", "ωB97X-D3(BJ) relaxations of an anion, with its vibrations, and its single points in four functionals and with spin–orbit coupling, in PySCF, 4 runs (1 to 8 atoms): 4 to 314 s each on 4 vCPUs (AMD EPYC)."]}